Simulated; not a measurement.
{"formula": "Ba8SrIn2", "space_group": "Imm2", "property": "a calculation that gave no result", "of": {"calculation": "the spins' linear response", "settings": {"transition": "Curie", "functional": "r2SCAN"}}, "method": {"name": "the spins' linear response, for the crystal as relaxed in r²SCAN", "program": "dft"}, "caution": "The crystal's structure or ground state is in some doubt; see the notes after the results.", "structure": {"cell": {"a": 6.46, "b": 20.634, "c": 8.716}, "sites": [["Ba", "2a", 0, 0, 0], ["Ba", "2b", 0, 0.5, 0.2513], ["Ba", "4d", 0, 0.1763, 0.6483], ["Ba", "4d", 0, 0.2069, 0.101], ["Ba", "4d", 0, 0.3919, 0.7877], ["Sr", "2a", 0, 0, 0.446], ["In", "4d", 0, 0.3345, 0.3942]], "relaxed_in": "r²SCAN", "starting_structure": "a calculated one from the Alexandria database"}, "ground_state": {"method": "r²SCAN", "program": "dft", "energy_above_hull_meV_per_atom": 84, "magnetic_order": "ferromagnetic"}, "notes_on_the_results": {"notes": ["The calculation in r²SCAN gave no ordering temperature. The response couldn't be completed, as happens where a moment dies on the finer mesh or the state is unstable, so there are no values.", "The remaining notes are on the crystal's structure and ground state.", "DFT often gives a metal weak moments that the real one lacks, so this one's may not be real."]}, "run_times": {"this_calculation": ["r²SCAN single point (11 atoms, 24 k-points, spin-polarised, light settings): 55 s on 4 vCPUs (Intel Xeon).", "r²SCAN single point with exchange couplings, stopped by an error (11 atoms, 243 k-points, spin-polarised): 20 min on 16 vCPUs (Intel Xeon).", "Together these used 5.5 vCPU-hours."]}}